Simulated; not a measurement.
{"property": "capture of carriers at a defect's level", "host": "monoclinic HfO₂", "formula": "HfO2", "space_group": "P2_1/c", "defect": "a vacancy of O next to a vacancy of O", "symbol": "v_O–v_O", "level": "(0/-1)", "lies_on": "site 1 of O's 2 kinds (4 Hf at a mean 2.20 Å in the crystal) and site 1 of O's 2 kinds (4 Hf at a mean 2.20 Å in the crystal)", "series": ["Capture at the levels of v_O–v_O in monoclinic HfO₂", "Capture at the (0/-1) level of v_O in monoclinic HfO₂, alone and with a neighbouring defect"], "method": "Every value is calculated by DFT, and not measured, in our plane-wave PAW DFT code. Each is under its method's name: the screened hybrid HSE06; DD-r²SCAN, which is r²SCAN with a share of 1/ε∞ = 0.22 of unscreened exact exchange; the middle-range hybrid HISS; or plain r²SCAN, whose gap is too narrow. The cell has 144 sites, on r²SCAN's lattice, with one mean-value k-point and smooth cutoffs centred on 510 eV (HSE06 and HISS) and 540 eV (DD-r²SCAN and r²SCAN). Each charge's start came from a search of many sites, shapes and spins in r²SCAN and HSE06, on an earlier build. HSE06 relaxed those starts. To find two states that a downhill path joins, one charge's structure is then given the other charge and relaxed. Each method relaxed both states at those spins, and followed each along the line through the minima, with closed shells kept unpolarised. Lower electronic states were searched for at both minima's structures, and not at the other points. The points take a looser SCF tolerance than the default, which moved a test's energy by under 0.2 meV. Where the carrier leaves its orbital on the defect, the difference of the two curves is extended as a straight line. Levels have Kumagai and Oba's correction (Phys. Rev. B 89, 195205), and count from that method's own band edges. The ions beyond the cell are added, as a second vibration that a point charge displaces, to the relaxation energies, Huang–Rhys factors, light, barriers and cross-sections. Cross-sections follow Alkauskas, Yan and Van de Walle (Phys. Rev. B 90, 075202), on each method's anharmonic curves. All take HSE06's electron–phonon coupling with the bands within 26 meV of the edge, uncorrected for the cell's charge, and a point charge's Sommerfeld factor at HSE06's harmonic mean mass. That analysis is by our own code. There is no spin–orbit coupling, dispersion term, vibrational entropy or narrowing of the gap by vibrations.", "lab_check": {"result": "This kind missed most of the marks that were set before it was compared with measurements. Only its levels passed. The figures are HSE06's, mostly for Si, Ge and GaN, and no gate oxide or silicon nitride was checked.", "levels": "Passed in HSE06 and DD-r²SCAN, and missed in the other two. 55 of 57 were found, and missed by 0.13 eV on average (10% of the gap), and by up to 0.67. DD-r²SCAN's missed by 0.13, HISS's by 0.18 and r²SCAN's by 0.28. Differences within a host missed by 0.14 eV, which is 90% of their mean size, though those over 0.2 eV had the right sign in 93% of pairs. The only three in oxides (Ga₂O₃ and ZnO) were all about 0.4 eV too shallow (34 to 71% of their depth). HSE06's gaps of GaN and AlN are 8% too narrow, and the other hybrids' 5 to 16% too wide. Oxides' gaps may be further off.", "relaxation_energies": "Missed. 20 were too large by 0.17 eV on average (53% of the measured mean), as an offset and not a factor, and the other hybrids' were larger still. In GaN about 0.07 eV of that comes from how the measured ones are defined. Changes within a host were good to 28%, and those over 0.1 eV had the right sign in 96% of pairs. Ten phonon energies were 37% too low, largely as they leave out the ions beyond the cell.", "light": "Missed. All 16 energies were too low, by 0.45 eV on average (17%; DD-r²SCAN's missed by 12% and HISS's by 11%) and by up to 1.3 in ZnO, though changes over 0.2 eV within a host all had the right sign. Ten widths in GaN were within 11% on average, but their order was unreliable.", "cross_sections": "Missed badly. 30 of 44 got a value. The 16 that release under three times their relaxation energy were off by a median factor of 10, and by up to 10⁵. The other 14 were off by a median factor of about 6,000, and by up to 10¹⁰ or more, nearly all too low, as were all 7 at attractive centres.", "barriers": "Missed. The cross-sections' own had a value for only 11, which missed by 0.02 eV on average, or as much as their size. Of the 16 classical barriers on the curves, 8 were under 0.1 eV, and the rest were 0.12 to 2.3 eV. So a high barrier or a small cross-section here doesn't show that the real capture is slow."}, "known_error": "A random sample, of 69 levels of 25 defects, was repeated in HSE06 in a cell about twice as large, at one k-point. In gaps over 2 eV the levels moved by 0.3% of the gap on average, the relaxation energies by 1.5% of their mean and the barriers by 5% of theirs. In narrower gaps those were 1.3%, 7% and 27%, the last mostly in a few cases. Cross-sections typically moved under twofold, but at worst by over 10⁵ (in Ge). By the later, fuller set of those repeats, about one in nine distances between the minima, and one in seven Huang–Rhys factors, moved by 10% or more. Searching 26 crossings in all coordinates changed their barriers by about 20% of their mean, and lowered 5 by over 0.1 eV. In a small cell, VASP's HSE06 repeated 172 sums of the two relaxation energies to 0.3% of their mean in the wider gaps, and to 0.5% in the narrower. In one more it ended in another electronic state, and was 55% higher. A barrier that rests on an extended curve is rough. Searching 61 defects again, with three times the random moves, found a lower state at 7 of their 183 stable charges (4%).", "definitions": "Q is the mass-weighted distance along the straight line from the higher charge's minimum (x = 0) to the lower's (x = 1). A charge's relaxation energy is its energy at the other's structure above its own minimum. Its phonon energy is from the cell's curvature along Q about that minimum, and its Huang–Rhys factor counts the phonons in its relaxation. A barrier on the curves is the least classical energy at which the two states meet, with the carrier at its band's edge. Tunnelling or a crossing off the line can make a real activation energy far lower, and a repulsive centre's field adds to it. Marcus's is (released − λ)²/4λ, for the mean relaxation energy λ, where the two are within twofold. A capture is inverted if it releases more than the final charge's relaxation energy. Light's energies are vertical ones, between the level and that band's edge. They're given where they lie in the gap and both charges keep the carrier on the defect, and don't show that it glows. A width is at half height, for a Gaussian. It takes one vibration along the line for all those in the cell, and so is narrower than they would give wherever soft and stiff ones both take part. A cross-section is for direct capture by many phonons alone, into one final structure, and is the coefficient over √(3kT/m), with the density-of-states mass. It leaves out capture through excited or hydrogen-like states, other vibrations, Auger capture and light, so a real one can be far larger. The carrier is taken to be in its band, though many oxides trap holes by themselves. A host's atom between the sites, with an empty site beside it, has sometimes just swung aside by about 1 Å, with its bonds whole. A small v is a vacancy.", "notes_with_values_in_HSE06_unless_they_name_another_method": ["In this host HSE06 traps a hole with no defect, about 0.11 eV from its band's edge. So a defect binds one only by as much as its level is deeper than that.", "Some of these results are doubtful; see the notes after them."], "band_gap_eV": {"HSE06": 5.72, "DD-r²SCAN": 6.58, "HISS": 6.58, "r²SCAN": 4.59}, "level_above_valence_band_eV": {"HSE06": 4.88, "DD-r²SCAN": 5.35, "HISS": 5.6, "r²SCAN": 4.02}, "distance_between_the_minima_u½Å": {"HSE06": 2.39, "DD-r²SCAN": 2.45, "HISS": 2.47, "r²SCAN": 2.34}, "longest_move_of_an_atom_Å": {"HSE06": 0.1, "DD-r²SCAN": 0.1, "HISS": 0.1, "r²SCAN": 0.1}, "part_of_each_relaxation_energy_from_ions_beyond_the_cell_eV": 0.28, "states": [{"charge": 0, "net_spin_μB": 0, "structure_in_HSE06": "A 4-fold site of O is empty. A 4-fold site of O is empty. The two empty sites are 2.57 Å apart.", "relaxation_energy_eV": {"HSE06": 0.72, "DD-r²SCAN": 0.75, "HISS": 0.76, "r²SCAN": 0.68}, "phonon_energy_meV": {"HSE06": 25, "DD-r²SCAN": 25, "HISS": 25, "r²SCAN": 24}, "Huang_Rhys_factor": {"HSE06": 21.0, "DD-r²SCAN": 22.0, "HISS": 22.0, "r²SCAN": 20.0}}, {"charge": -1, "net_spin_μB": 1, "structure_in_HSE06": "A 4-fold site of O is empty. A 4-fold site of O is empty. The two empty sites are 2.57 Å apart.", "relaxation_energy_eV": {"HSE06": 0.68, "DD-r²SCAN": 0.71, "HISS": 0.73, "r²SCAN": 0.64}, "phonon_energy_meV": {"HSE06": 25, "DD-r²SCAN": 25, "HISS": 25, "r²SCAN": 24}, "Huang_Rhys_factor": {"HSE06": 20.0, "DD-r²SCAN": 21.0, "HISS": 21.0, "r²SCAN": 18.0}}], "electron_capture": {"reaction": "v_O–v_O(0) + e⁻ → v_O–v_O(-1)", "centre": "neutral", "energy_released_eV": {"HSE06": 0.84, "DD-r²SCAN": 1.23, "HISS": 0.98, "r²SCAN": 0.56}, "barrier_on_the_curves_eV": {"HSE06": 0.01, "HISS": 0.02, "r²SCAN": 0.0}, "Marcus's_barrier_eV": {"HSE06": 0.01, "DD-r²SCAN": 0.09, "HISS": 0.02, "r²SCAN": 0.0}, "emitted_light_eV": {"HSE06": 0.15, "DD-r²SCAN": 0.51, "HISS": 0.24}, "absorbed_light_that_frees_the_carrier_eV": {"HSE06": 1.56, "DD-r²SCAN": 1.97, "HISS": 1.74, "r²SCAN": 1.24}, "doubts_on_the_cross_section": "The coupling along the line is very weak, as it is where symmetry forbids it, so other vibrations, or a band just past the edge, may carry the capture.", "direct_multiphonon_cross_section_at_300_K_cm²": {"HSE06": 3.9e-18, "DD-r²SCAN": 5.3e-19, "HISS": 3e-18, "r²SCAN": 4e-18}, "its_range_among_the_hybrids_in_decades": 0.9, "in_HSE06": {"coupling_eV_per_u½Å": 0.0005, "coupling_taken_at": "v_O–v_O(-1)", "Sommerfeld_factor_at_300_K": 1.0, "coefficient_at_300_K_cm³_per_s": 3.6e-11, "cross_section_cm²": {"150 K": 5.3e-18, "450 K": 3.1e-18}, "its_activation_energy_near_300_K_eV": -0.01}}, "hole_capture": {"reaction": "v_O–v_O(-1) + h⁺ → v_O–v_O(0)", "centre": "attractive", "energy_released_eV": {"HSE06": 4.88, "DD-r²SCAN": 5.35, "HISS": 5.6, "r²SCAN": 4.02}, "barrier_on_the_curves_eV": {"HSE06": "over 2.5", "DD-r²SCAN": "over 2.5", "HISS": "over 2.5", "r²SCAN": "over 2.5"}, "Marcus's_barrier_eV": {"HSE06": "over 2.5", "DD-r²SCAN": "over 2.5", "HISS": "over 2.5", "r²SCAN": "over 2.5"}, "emitted_light_eV": {"HSE06": 4.16, "DD-r²SCAN": 4.61, "HISS": 4.83, "r²SCAN": 3.35}, "its_width_at_0_K_eV": {"HSE06": 0.44, "DD-r²SCAN": 0.44, "HISS": 0.45, "r²SCAN": 0.43}, "absorbed_light_that_frees_the_carrier_eV": {"HSE06": 5.57, "DD-r²SCAN": 6.07, "HISS": 6.33}, "doubts_on_the_cross_section": "In HSE06 the capture releases over three times its relaxation energy, where one vibration gives far too little, and other routes usually take over. The coupling along the line is very weak, as it is where symmetry forbids it, so other vibrations, or a band just past the edge, may carry the capture. An attractive centre often captures much faster through its hydrogen-like states.", "direct_multiphonon_cross_section_at_300_K_cm²": {"HSE06": "under 1e-24", "DD-r²SCAN": "under 1e-24", "HISS": "under 1e-24", "r²SCAN": "under 1e-24"}, "in_HSE06": {"coupling_eV_per_u½Å": 0.0001, "coupling_taken_at": "v_O–v_O(0)", "Sommerfeld_factor_at_300_K": 15.0}}, "agreement_between_methods": {"the_level_lies": {"in the gap's upper half": "HSE06, DD-r²SCAN, HISS and r²SCAN"}, "the_lower_barrier_on_the_curves_is": {"the electron's": "HSE06, DD-r²SCAN, HISS and r²SCAN"}, "the_electron's_capture_is": {"inverted": "HSE06, DD-r²SCAN and HISS", "not inverted": "r²SCAN"}, "the_hole's_capture_is": {"inverted": "HSE06, DD-r²SCAN, HISS and r²SCAN"}, "range_of_λ_among_the_hybrids_as_percent_of_its_mean": 7}, "atoms_in_HSE06": {"orbital_that_takes_the_carrier": "By Löwdin's projections at x = 0.5 and one k-point, which can make like atoms differ, it has 27% on Hf1 (mostly d), 27% on Hf2 (mostly d), 9% on Hf4 (mostly d) and 9% on Hf3 (mostly d), and 3% on the half of the atoms that is furthest from the defect.", "bonds_and_near_distances_that_change_most_Å_from_0_to_-1": ["Hf1–Hf2 3.508 → 3.310", "Hf1–Hf4 3.400 → 3.309", "Hf3–Hf2 3.400 → 3.310", "Hf2–O15 2.169 → 2.254", "Hf1–O14 2.169 → 2.253", "O10–Hf1 2.048 → 2.093", "Hf2–O9 2.048 → 2.093", "Hf4–O13 2.160 → 2.195", "Hf3–O12 2.160 → 2.195"], "shortest_distances_between_a_vacancy's_neighbours_Å": ["Hf–Hf 3.39 → 3.31 (3.41 in the perfect crystal)", "Hf–Hf 3.39 → 3.31 (3.41 in the perfect crystal)", "Hf–Hf 3.40 → 3.31 (3.44 in the perfect crystal)", "Hf–Hf 3.40 → 3.31 (3.44 in the perfect crystal)", "Hf–Hf 3.51 → 3.31 (3.56 in the perfect crystal)", "Hf–Hf 3.46 → 3.41 (3.44 in the perfect crystal)"], "columns": "atom | place at x = 0, in Å from the defect's middle | move to x = 1, in Å | moments at x = 0 and 1, in μB | Bader charges likewise", "nearest_atoms": ["Hf1 | 0.89 0.20 1.50 | -0.06 -0.02 -0.08 | 0.00 0.28 | 2.21 2.04", "Hf2 | -0.89 -0.20 -1.50 | 0.06 0.02 0.08 | 0.00 0.28 | 2.21 2.04", "Hf3 | 1.31 2.35 -1.09 | 0.00 -0.04 0.02 | 0.00 0.08 | 2.13 2.05", "Hf4 | -1.31 -2.35 1.09 | 0.00 0.04 -0.02 | 0.00 0.08 | 2.13 2.05", "Hf5 | 1.34 -2.82 -1.09 | 0.00 0.03 0.00 | 0.00 0.03 | 2.63 2.60", "Hf6 | -1.34 2.82 1.09 | 0.00 -0.03 0.00 | 0.00 0.03 | 2.63 2.60", "O1 | -2.04 -1.72 -0.80 | 0.01 -0.02 -0.02 | 0.00 0.01 | -1.38 -1.38", "O2 | 2.04 1.72 0.80 | -0.01 0.02 0.02 | 0.00 0.01 | -1.38 -1.38", "O3 | 0.66 -1.32 -2.44 | 0.02 0.00 -0.02 | 0.00 0.01 | -1.43 -1.43", "O4 | -0.66 1.32 2.44 | -0.02 0.00 0.02 | 0.00 0.01 | -1.43 -1.43", "O5 | -0.18 -1.34 2.69 | -0.01 0.00 0.00 | 0.00 0.01 | -1.43 -1.42", "O6 | 0.18 1.34 -2.69 | 0.01 0.00 0.00 | 0.00 0.01 | -1.43 -1.42", "O7 | 0.23 3.90 0.12 | -0.01 0.00 0.00 | 0.00 0.00 | -1.42 -1.42", "O8 | -0.23 -3.90 -0.12 | 0.01 0.00 0.00 | 0.00 0.00 | -1.42 -1.42", "O9 | -2.61 0.87 -1.80 | 0.00 0.00 0.02 | 0.00 0.01 | -1.37 -1.37", "O10 | 2.61 -0.87 1.80 | 0.00 -0.01 -0.02 | 0.00 0.01 | -1.37 -1.37", "O11 | -2.52 -0.89 1.82 | -0.05 -0.03 0.04 | 0.00 0.02 | -1.36 -1.36", "O12 | 0.67 3.85 -2.50 | 0.00 0.00 0.00 | 0.00 0.00 | -1.41 -1.41", "O13 | -0.67 -3.85 2.50 | 0.00 0.00 0.00 | 0.00 0.00 | -1.41 -1.41", "O14 | 1.63 0.87 3.42 | -0.01 0.00 -0.01 | 0.00 0.00 | -1.36 -1.35", "O15 | -1.63 -0.87 -3.42 | 0.01 0.00 0.01 | 0.00 0.00 | -1.36 -1.35"]}, "curves_in_HSE06": {"columns": "x | Q in u½Å | the cell's energy in eV above its own minimum, of v_O–v_O(0) | of v_O–v_O(-1). Brackets mark a point that the curve leaves out, as one charge's electrons are changing their state there or before it, and a dash one that wasn't obtained.", "points": ["-2.53 | -6.06 | 2.597 | –", "-1.85 | -4.43 | 1.396 | –", "-1.20 | -2.88 | 0.596 | (1.503)", "-0.57 | -1.37 | 0.137 | 0.954", "0.00 | 0.00 | 0.000 | 0.401", "0.25 | 0.60 | 0.027 | 0.228", "0.50 | 1.20 | 0.107 | 0.102", "0.75 | 1.80 | 0.242 | 0.026", "1.00 | 2.39 | 0.433 | 0.000", "1.58 | 3.78 | 1.096 | 0.146", "2.17 | 5.20 | 2.108 | 0.610", "2.76 | 6.61 | 3.467 | 1.411", "3.36 | 8.05 | 5.250 | 2.614"]}, "host_crystal": {"primitive_cell_Å": ["5.1136 0.0000 -0.0068", "0.0000 5.1816 0.0000", "-0.8647 0.0000 5.2237"], "supercell_matrix": [[-1, 2, -1], [1, 2, 1], [2, -1, -1]], "nearest_image_Å": 12.4, "means_over_directions_in_r²SCAN": {"optical_permittivity": 4.55, "static_permittivity": 17.6, "mean_longitudinal_optical_phonon_meV": 83}, "masses_of_one_band_and_valley_in_HSE06": {"electron": {"density_of_states": 1.6, "harmonic_mean": 1.3}, "hole": {"density_of_states": 3.1, "harmonic_mean": 2.7}}}, "notes_on_the_results": {"notes_with_values_in_HSE06_unless_they_name_another_method": ["This v_O–v_O(0) lies 0.04 eV above the lowest that was found at that charge. The level between the two charges' lowest states is at 4.92 eV from the valence band's edge."]}, "run_times": ["HSE06 relaxation and search for lower electronic states in our DFT code, 3 runs (142 atoms): 30 to 37 s each on one H100.", "HSE06 in our DFT code: both charges' relaxations, the points of both curves, and the searches for lower electronic states (142 atoms): 215 s on one H100.", "HSE06 relaxation of the perfect supercell, and band edges in the primitive cell, in our DFT code (144 atoms): 19 s on one H200.", "HSE06 electron–phonon couplings with the band edges in our DFT code (142 atoms): 161 s on one H100.", "DD-r²SCAN in our DFT code: both charges' relaxations, the points of both curves, and the searches for lower electronic states (142 atoms): 276 s on one H100.", "DD-r²SCAN relaxation of the perfect supercell, and band edges in the primitive cell, in our DFT code (144 atoms): 17 s on one H200.", "HISS in our DFT code: both charges' relaxations, the points of both curves, and the searches for lower electronic states (142 atoms): 306 s on one H100.", "HISS relaxation of the perfect supercell, and band edges in the primitive cell, in our DFT code (144 atoms): 49 s on one H200.", "r²SCAN in our DFT code: both charges' relaxations, the points of both curves, and the searches for lower electronic states (142 atoms): 1,205 s on 32 vCPUs (Intel Xeon 6975P-C).", "r²SCAN relaxation of the perfect supercell, and band edges in the primitive cell, in our DFT code (144 atoms): 20 s on 32 vCPUs (AMD EPYC)."]}